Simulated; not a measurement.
{"formula": "ZrMo2", "space_group": "Fd-3m", "property": "the elastic constants, and the bulk, shear and Young's moduli", "method": {"name": "small strains, starting from the crystal as relaxed in PBE+D3", "program": "our DFT code", "run_in": "PBE+D3", "as_run": ["Our DFT code strained the relaxed crystal, in PBE+D3."], "in_general": "The cell is strained slightly along each independent direction, its atoms are relaxed, and the elastic constants are read from the stresses, in the ground state's own method and magnetic order. The moduli are Hill's means for a dense polycrystal at 0 K. They say how a perfect crystal gives at first, and nothing of when it yields or breaks. Our DFT code, VASP or ABINIT gives the forces and stresses, and our own scripts fit the constants to them. Outside our DFT code they also relax the atoms, and they correct VASP's stress for its cutoff."}, "notes": ["Our DFT code strained the relaxed crystal, in PBE+D3."], "values": {"bulk_modulus_in_GPa": 200, "shear_modulus_in_GPa": 61, "Young's_modulus_in_GPa": 167}, "structure": {"origin_choice": 2, "cell": {"a": 7.536}, "sites": [["Zr", "8a", 0.125, 0.125, 0.125], ["Mo", "16d", 0.5, 0.5, 0.5]], "relaxed_in": "PBE+D3", "starting_structure": "a measured one from the Crystallography Open Database"}, "notes_on_the_results": {"notes": ["Elastic constants in GPa (atoms relaxed under strains of about 2%): C₁₁ = 270, C₁₂ = 165, C₄₄ = 68.0.", "A polycrystal, by Hill's mean: bulk modulus 200 GPa, shear modulus 61.4 GPa, Young's modulus 167 GPa, Poisson's ratio 0.36."]}, "run_times": {"this_calculation": ["Our DFT code, PBE+D3 relaxation in a fixed cell for the elastic constants, 2 runs (6 atoms, 13×13×13 k-mesh, 3 steps): 10 to 11 s each on 16 vCPUs (AMD EPYC)."]}}